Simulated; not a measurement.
{"formula": "Zr2Ru", "space_group": "P4/mmm", "property": "orbital make-up of the electronic states", "method": {"name": "r²SCAN, with Löwdin's projections of the states", "program": "our DFT code", "known_error": "In our tests on 61 crystals, our DFT code and VASP agreed within 0.05 eV on a centre and 1 point on a share nine times in ten, but another choice of orbitals often changes a share by 10 to 60% of itself, and typically moves a centre by 0.1 eV, or by 0.3 for an early metal's d and 0.7 for a metal's p."}, "notes": ["Our DFT code projects the states on free atoms' orbitals, made orthogonal by Löwdin's method, and our own script averages over energy, so counts and shares are approximate.", "A shell's centre is the mean energy of the middle 80% of its filled states, over all its element's atoms, and its marks are the means around their 10% and 90% points. Its count includes its share of the bonds, so a formally empty shell has one too.", "Energies are from the Fermi level, and states are counted down to −12 eV, or −17 for Zr 4d. A shell may have gaps between its marks, so its centre is a mean and needn't be a level. Weight in a distant band can pull a mark far out, and the centre too.", "Densities of states are of both spins, and are converged to about 5%, except beside narrow peaks and in dips. Those at the Fermi level are averaged over about 0.1 eV, so beside a steep edge they take in its tail.", "The rest of the states lies in shells that aren't named, such as most elements' outer s, or in no orbital, as between the atoms. Most metals' empty p shells aren't projected on, so their neighbours' counts and shares take in part of that weight."], "values": {"filled_shells": {"Zr 4d": {"electrons_per_atom": 3.0, "centre_eV": -1.93, "lower_mark_eV": -3.8, "upper_mark_eV": -0.3}, "Ru 4d": {"electrons_per_atom": 7.4, "centre_eV": -2.64, "lower_mark_eV": -3.9, "upper_mark_eV": -1.4}}, "states_at_the_fermi_level_per_eV_per_atom": 0.57, "mean_states_per_eV_per_atom_in_ranges_from_the_fermi_level": {"−1.5 to 0 eV": 0.87, "−0.3 to 0 eV": 0.81, "0 to 0.3 eV": 0.57, "0 to 1.5 eV": 0.87}, "shares_at_the_fermi_level_percent": {"Zr 4d": 66, "Ru 4d": 16, "the rest": 18}, "states_at_the_fermi_level_per_eV_per_atom_of_its_element": {"Zr 4d": 0.57, "Ru 4d": 0.27}}, "structure": {"cell": {"a": 3.272, "c": 10.726}, "sites": [["Zr", "1a", 0, 0, 0], ["Zr", "1d", 0.5, 0.5, 0.5], ["Zr", "2g", 0, 0, 0.3024], ["Ru", "2h", 0.5, 0.5, 0.1512]], "relaxed_in": "r²SCAN", "starting_structure": "a calculated one, made by putting other elements into a structure from the Materials Project or the Crystallography Open Database and relaxing it with the learned potential PET-OMat"}, "ground_state": {"method": "r²SCAN", "program": "our DFT code", "energy_above_hull_meV_per_atom": 22, "magnetic_order": "none"}, "notes_on_the_results": {"notes": ["Within 1.5 eV of the Fermi level the density of states, per eV and atom and averaged over about 0.1 eV, is highest (1.43) at +1.35 eV. Within 1.5 eV of the Fermi level it is lowest (0.54) at +0.10 eV."]}, "run_times": {"this_property": ["Our DFT code, r²SCAN single point with density of states (6 atoms, 484 k-points, 2,400-point k-mesh for the density of states): 34 s on 4 vCPUs (AMD EPYC)."]}}